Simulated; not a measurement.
{"formula": "BiFeO3", "space_group": "R3c", "property": "the elastic constants, and the bulk, shear and Young's moduli", "method": {"name": "small strains, starting from the crystal as relaxed in vdW-DF2", "program": "VASP 6.6.1", "run_in": "vdW-DF2", "as_run": ["VASP strained the relaxed crystal, in vdW-DF2."], "by_quantity": ["bulk modulus: vdW-DF2, Hill's mean"], "in_general": "The cell is strained slightly along each independent direction, its atoms are relaxed, and the elastic constants are read from the stresses, in the ground state's own method and magnetic order. The moduli are Hill's means for a dense polycrystal at 0 K. They say how a perfect crystal gives at first, and nothing of when it yields or breaks. Our DFT code, VASP or ABINIT gives the forces and stresses, and our own scripts fit the constants to them. Outside our DFT code they also relax the atoms, and they correct VASP's stress for its cutoff."}, "notes": ["VASP strained the relaxed crystal, in vdW-DF2."], "caution": "Some of these results are doubtful; see the notes after them.", "structure": {"cell": {"a": 5.731, "c": 14.386}, "sites": [["Bi", "6a", 0, 0, 0], ["Fe", "6a", 0, 0, 0.224], ["O", "18b", 0.0974, 0.3475, 0.2835]], "relaxed_in": "vdW-DF2", "starting_structure": "a measured one from the Crystallography Open Database"}, "values": {"bulk_modulus_in_GPa": 82, "shear_modulus_in_GPa": 22, "Young's_modulus_in_GPa": 61}, "notes_on_the_results": {"notes": ["Elastic constants in GPa (atoms relaxed under strains of about 1%, x along a and y in the plane of a and b): C₁₁ = 175, C₁₂ = 94.6, C₁₃ = 33.2, C₃₃ = 111, C₄₄ = 21.6, C₁₄ = 25.9.", "A polycrystal, by Hill's mean: bulk modulus 82.2 GPa, shear modulus 22.2 GPa, Young's modulus 61.0 GPa, Poisson's ratio 0.38. The crystal is so anisotropic that the mean is only a rough guide, since Reuss's and Voigt's bounds put the shear modulus between 7.6 and 36.7 GPa."]}, "run_times": {"this_calculation": ["The learned potential PET-OMat, finite-difference Hessian to precondition DFT's relaxation, 5 runs (10 atoms): 11 to 13 s each on 4 vCPUs (AMD EPYC), summing to 57 s.", "VASP, vdW-DF2 relaxation in a fixed cell for the elastic constants, 5 runs (10 atoms, 5×5×5 k-mesh, spin-polarised): from 3.1 min (2 steps) to 10 min (4 steps) on 16 vCPUs (AMD EPYC), summing to 42 min.", "Together these used 11 vCPU-hours."]}}